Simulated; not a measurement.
{"formula": "PbBi6O4(PO4)4", "space_group": "P-1", "property": "refractive index and optical absorption", "method": {"name": "r²SCAN by independent particles, moved to HSE06's gap, without excitons, local fields, phonons or spin–orbit coupling", "program": "dft", "known_error": "In our tests on 54 crystals with direct gaps over 1.2 eV, it missed the refractive index measured below the gap by 3% on average, while Abbe numbers were about a quarter too high, and absorption near the edge was often only half the measured."}, "notes": ["If p, d or f levels of Pb and Bi form a band edge, spin–orbit coupling mixes them, which can brighten a weak or forbidden transition, though not one that parity forbids, and can shrink the spread between polarisations.", "The onsets share the error of HSE06's gap. In our tests on 56 compounds of Tl, Pb or Bi, HSE06 without spin–orbit coupling missed the measured gap by 0.5 eV on average, and was usually too wide.", "Coordinates of k are in the reciprocal axes of the conventional cell.", "The remaining notes are on the crystal's structure and ground state.", "With spin–orbit coupling a gap in r²SCAN is usually too narrow, so it needn't be nearer the real one than the gap without."], "caution": "Some of these results are doubtful; see the notes after them.", "structure": {"cell": {"a": 6.999, "b": 7.636, "c": 9.217, "alpha": 107.31, "beta": 93.13, "gamma": 112}, "sites": [["Pb", "1a", 0, 0, 0], ["Bi", "2i", 0.1952, 0.6944, 0.6726], ["Bi", "2i", 0.3307, 0.124, 0.5088], ["Bi", "2i", 0.4378, 0.7904, 0.085], ["P", "2i", 0.0473, 0.2691, 0.7566], ["P", "2i", 0.3478, 0.4016, 0.259], ["O", "2i", 0.0458, 0.7874, 0.4157], ["O", "2i", 0.1258, 0.827, 0.1593], ["O", "2i", 0.1319, 0.2673, 0.2812], ["O", "2i", 0.1484, 0.5002, 0.8328], ["O", "2i", 0.2113, 0.178, 0.7589], ["O", "2i", 0.3266, 0.9043, 0.9], ["O", "2i", 0.3564, 0.332, 0.0857], ["O", "2i", 0.3778, 0.6232, 0.3164], ["O", "2i", 0.4437, 0.9697, 0.6339], ["O", "2i", 0.4805, 0.6219, 0.6455]], "relaxed_in": "r²SCAN", "starting_structure": "a measured one from the Crystallography Open Database"}, "values": {"refractive_index_at_long_wavelengths": 2.05, "electronic_permittivity": 4.2, "refractive_index_at_589_nm": 2.1, "refractive_index_at_589_nm_by_polarisation": {"at 31° from b": 2.06, "at 20° from c": 2.11, "at 61° from a": 2.12}, "birefringence_at_long_wavelengths": 0.047, "birefringence_at_589_nm": 0.053, "abbe_number": 31, "onset_of_direct_absorption_at_1_per_μm_eV": 4.85, "onset_above_band_gap_eV": 0.15, "onset_of_direct_absorption_at_10_per_μm_eV": 5.24, "direct_absorption_at_589_nm_per_μm": 0, "efficiency_of_an_ideal_solar_cell_0.5_μm_thick_by_direct_absorption_percent": 0.0}, "ground_state": {"method": "r²SCAN", "program": "dft", "energy_above_hull_meV_per_atom": 0, "magnetic_order": "none"}, "notes_on_the_results": {"notes": ["Every transition is moved up by 0.79 eV, which makes the least direct gap 4.84 eV, as in HSE06. The band gap in HSE06 is 4.70 eV, and without phonons nothing is absorbed between the two.", "The transition across r²SCAN's least direct gap, at the zone-boundary point k = (0.5, 0, 0), is weak: its Kane energy 2|p|²/m is 0.92 eV, as a mean over polarisations. The first transition at that point whose mean Kane energy is 1 eV or more lies 1.06 eV higher.", "Some polarisation reaches 1 per μm at 4.84 eV, and at 5.07 eV all of them do, a spread of 0.23 eV. The first polarisation lies at 10° from b and the last at 46° from a, 86° apart.", "Up to 12 eV, the mean ε₂, smoothed, has a peak of 7.3 at 8.0 eV.", "Spin–orbit coupling, which is left out, narrows the least direct gap by 0.59 eV, and may move the onsets by as much.", "The remaining notes are on the crystal's structure and ground state.", "Without spin–orbit coupling, a wide gap in r²SCAN of an oxide of Bi is typically within about 10% of the measured edge of absorption."]}, "run_times": {"this_property": ["HSE06 single point with band energies (31 atoms, 18 k-points, bands at 7 k-points): 58 s on 16 vCPUs (AMD EPYC).", "r²SCAN single point with independent-particle optics, 2 runs (31 atoms, 48 k-points): 22 s (1 k-point for the optics, 54 empty bands) and 7.5 min (92 empty bands) on 16 vCPUs (AMD EPYC).", "Together these used 2.3 vCPU-hours."]}}